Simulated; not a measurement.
{"formula": "C28H16Cu2FeN12", "space_group": "P-1", "property": "band gap", "method": {"name": "HSE06, without phonons or spin–orbit coupling, but for the values that name the coupling", "program": "dft", "known_error": "In our tests on eight compounds of Cr, Fe, Co or Ni without moments, HSE06's gap was always wider than the measured one, by 0.5 to 2.3 eV, about as much as it lay above plain r²SCAN's."}, "notes": ["If this gap lies between the filled and the empty d levels of Fe, HSE06 may overstate it, since in pyrite it sets such levels over 1 eV farther apart than GW does (Zhang and Jiang, 2021, Front. Chem. 9, 747972).", "Coordinates of k are in the reciprocal axes of the conventional cell."], "values": {"band_gap_eV": 2.72, "gap_type": "indirect, but nearly direct", "valence_top_at": "zone-boundary point k = (0, 0.5, 0.5)", "conduction_bottom_at": "zone-boundary point k = (0.5, 0.5, 0)", "least_direct_gap_eV": 2.74, "least_direct_gap_at": "zone-boundary point k = (0.5, 0, 0)", "band_gap_with_spin_orbit_eV": 2.71}, "structure": {"cell": {"a": 6.69, "b": 7.605, "c": 13.37, "alpha": 75.41, "beta": 84.65, "gamma": 80.38}, "sites": [["Fe", "1a", 0, 0, 0], ["Cu", "2i", 0.4348, 0.398, 0.082], ["C", "2i", 0.0087, 0.8386, 0.2177], ["C", "2i", 0.0361, 0.6034, 0.7638], ["C", "2i", 0.0604, 0.2433, 0.6825], ["C", "2i", 0.0617, 0.7098, 0.6646], ["C", "2i", 0.0892, 0.6588, 0.3881], ["C", "2i", 0.1902, 0.5702, 0.8314], ["C", "2i", 0.2449, 0.7796, 0.6368], ["C", "2i", 0.2688, 0.242, 0.6592], ["C", "2i", 0.2742, 0.8943, 0.5364], ["C", "2i", 0.275, 0.2205, 0.0748], ["C", "2i", 0.3149, 0.651, 0.0364], ["C", "2i", 0.3172, 0.0879, 0.8375], ["C", "2i", 0.3939, 0.7401, 0.7091], ["C", "2i", 0.3969, 0.1599, 0.7389], ["N", "2i", 0.1166, 0.0879, 0.8591], ["N", "2i", 0.1721, 0.1294, 0.0511], ["N", "2i", 0.1988, 0.7872, 0.0223], ["N", "2i", 0.2175, 0.5731, 0.4399], ["N", "2i", 0.2918, 0.9892, 0.4547], ["N", "2i", 0.3662, 0.6381, 0.8052], ["H", "2i", 0.0557, 0.259, 0.3902], ["H", "2i", 0.1034, 0.4526, 0.2094], ["H", "2i", 0.1686, 0.8395, 0.1974], ["H", "2i", 0.1736, 0.4882, 0.9099], ["H", "2i", 0.3256, 0.3065, 0.5825], ["H", "2i", 0.4137, 0.0283, 0.9017], ["H", "2i", 0.4405, 0.8478, 0.2754], ["H", "2i", 0.4641, 0.2055, 0.3108]], "relaxed_in": "r²SCAN+rVV10", "starting_structure": "a measured one from the Crystallography Open Database"}, "ground_state": {"method": "r²SCAN+rVV10", "program": "dft", "energy_above_hull_meV_per_atom": 283, "band_gap_eV": 1.48, "magnetic_order": "none"}, "notes_on_the_results": {"notes": ["The gap with spin–orbit coupling is HSE06's, less the 0.01 eV that the coupling takes from the gap in r²SCAN on this structure.", "The remaining notes are on the crystal's structure and ground state.", "Its volume ends 6% smaller than in the measured structure from which it began. The calculation leaves out thermal and zero-point expansion."]}, "run_times": {"this_property": ["HSE06 single point with band energies (59 atoms, 18 k-points, bands at 7 k-points): 46 s on 32 vCPUs (AMD EPYC).", "r²SCAN single point, 2 runs (59 atoms): 10 s (18 k-points) and 24 s (80 k-points) on 16 vCPUs (AMD EPYC).", "r²SCAN single point with band energies, 3 runs (59 atoms, 18 k-points): from 16 s (bands at 15 k-points) to 33 s (bands at 88 k-points) on 16 vCPUs (AMD EPYC), summing to 78 s.", "r²SCAN+SOC single point with band energies (59 atoms, 18 k-points, with a search for the band edges over many further k-points): 39 s on 16 vCPUs (AMD EPYC).", "Together these used 65 vCPU-minutes.", "Of these, the runs added for a study of the band edges with spin–orbit coupling (methods run: r²SCAN, r²SCAN+SOC) used 40 vCPU-minutes.", "A calculation may also rest on runs that weren't added for it."]}}